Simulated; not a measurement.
{"formula": "Ba2CoIr3O12", "space_group": "C2/m", "property": "band gap", "method": {"name": "HSE06, without phonons or spin–orbit coupling", "program": "dft", "known_error": "In our tests HSE06 left no gap in two magnets that are measured to have one of about 1 eV or more."}, "notes": ["The calculation keeps the crystal's symmetry, so it could miss a gap that needs orbitals or charges to order, or atoms to pair.", "Spin–orbit coupling, which is left out, can open a gap in a partly filled 4d or 5d shell.", "An atomic sphere holds only a third to three quarters of a 4d or 5d ion's spin.", "The remaining notes are on the crystal's structure and ground state.", "The magnetic orders were compared without spin–orbit coupling, which is strong on Ir, and can change which is lowest.", "r²SCAN+U can choose the wrong magnetic order, or give one to a crystal that really has none.", "With a U, an order of the d orbitals can distort a crystal far more than it really does."], "caution": "Some of these results are doubtful; see the notes after them.", "structure": {"cell": {"a": 11.877, "b": 7.053, "c": 6.934, "beta": 124.01}, "sites": [["Ba", "4i", 0.356, 0, 0.6425], ["Co", "2a", 0, 0, 0], ["Ir", "2c", 0, 0, 0.5], ["Ir", "4e", 0.25, 0.25, 0], ["O", "4i", 0.0707, 0, 0.3156], ["O", "4i", 0.3367, 0, 0.0687], ["O", "8j", 0.1237, 0.1918, 0.0752], ["O", "8j", 0.1339, 0.1998, 0.6669]], "relaxed_in": "r²SCAN+U (U = 2.3 eV on Co)", "starting_structure": "a calculated one from the Alexandria database"}, "values": {"band_gap_eV": 0.0, "sizes_of_the_largest_moments_within_atomic_spheres_μB": {"Ir": 1.1, "Co": 1.04, "O": 0.26}}, "ground_state": {"method": "r²SCAN+U", "program": "dft", "energy_above_hull_meV_per_atom": 70, "band_gap_eV": 0.0, "band_gap_with_spin_orbit_eV": 0.0, "magnetic_order": "ferrimagnetic", "kind_of_order_is_decided_in_this_method": false}, "notes_on_the_results": {"notes": ["The bands touch, cross or nearly do, so any gap is under 0.05 eV.", "The band edges aren't followed once the gap has closed, so how far the bands overlap or have crossed is unknown.", "It isn't counted as a half-metal in HSE06: the minority spin has a gap of 0.32 eV, but the Fermi level lies at or beyond its lower edge.", "HSE06's state is the lower of two that were found with the d or f orbitals filled differently, by 26 meV per atom.", "HSE06's run for the gap ends with other moments than the ground state's: the net moment per formula unit goes from 0.98 to 0.01 μB.", "The remaining notes are on the crystal's structure and ground state.", "The crystal's structure is within 0.1 Å of space group R-3m.", "The crystal's relaxation began in space group R-3m with 18 atoms in the primitive cell, and didn't keep that symmetry.", "The magnetic order is undecided, since the lowest states are too close to rank with confidence.", "The crystal comes out as a metal with its U, which suits insulators: a U favours moments, and an order of charges or orbitals that would open a gap can be missed."]}, "run_times": {"this_property": ["HSE06 single point with band energies, 2 runs (18 atoms, 4×4×4 k-mesh, bands at 8 k-points, spin-polarised): 2.4 to 3.9 min each on 16 vCPUs (AMD EPYC).", "PBEsol+U single point, 6 runs (18 atoms, 12 k-points, spin-polarised): 8 to 11 s each on 4 vCPUs (AMD EPYC), summing to 62 s.", "PBEsol+U search for the lowest filling of the orbitals (18 atoms, 12 k-points, spin-polarised, light settings): 81 s on 4 vCPUs (AMD EPYC).", "Together these used 1.9 vCPU-hours."]}}